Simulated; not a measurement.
{"formula": "Li3BN2", "space_group": "P2_1/c", "property": "point defect", "of": {"defect": "Be on B's site"}, "method": {"name": "HSE06 supercell at one k-point, with the atoms held where r²SCAN left them after a search in PBEsol, and corrected for its size", "program": "VASP 6.6.1, with our DFT code for the band gap and the permittivities, and pydefect 0.10.1 for the correction"}, "notes": ["Charges from +1 to −1 were calculated, in a supercell of 96 atoms whose images lie 9.7 Å apart. There, at one mean-value k-point, away from Γ, VASP relaxed eight defect structures with PBEsol, and then, with r²SCAN, the best at each charge that the defect held. A relaxation stops, often at its first step in the second functional, once it is predicted to gain under 4 meV more in the first or 8 meV in the second, and that gain is counted. One that runs out of steps may have up to 50 meV left. The size correction (after Kumagai and Oba) uses a static permittivity of 7.7 to 11.2 by axis.", "Only the nearest neighbours are listed, so longer bonds may be left out.", "The remaining notes are on the crystal's structure and ground state.", "The gap in r²SCAN is typically 20 to 30% too narrow, by our tests."], "caution": "Some of these results are doubtful; see the notes after them.", "structure": {"cell": {"a": 5.105, "b": 7.039, "c": 6.722, "beta": 112.85}, "sites": [["Li", "4e", 0.2428, 0.2078, 0.3136], ["Li", "4e", 0.2487, 0.5126, 0.1247], ["Li", "4e", 0.2503, 0.5167, 0.5012], ["B", "4e", 0.2851, 0.6803, 0.8239], ["N", "4e", 0.0652, 0.5618, 0.7813], ["N", "4e", 0.4938, 0.2032, 0.1338]], "relaxed_in": "r²SCAN", "starting_structure": "a calculated one from the Materials Project"}, "values": {"host_band_gap_eV": 4.7, "stable_charges": [0, -1], "transition_levels": [{"charges": "0/-1", "above_valence_band_eV": 0.98, "below_conduction_band_eV": 3.72}]}, "ground_state": {"method": "r²SCAN", "program": "our DFT code", "energy_above_hull_meV_per_atom": 0, "magnetic_order": "none"}, "notes_on_the_results": {"notes": ["VASP then ran HSE06 on two of the defect's structures and on the perfect cell, with the atoms held. Those are the states that were stable in r²SCAN or might become so, and the hybrid hasn't tested any other charge. The valence-band top is the perfect cell's highest level, moved by r²SCAN's step from its k-point to the true top, and the gap of 4.7 eV is HSE06's by our DFT code.", "As the Fermi level rises through the gap, the defect's charge goes from 0 to −1. (0/−1) lies 0.98 eV above the valence-band top and 3.72 eV below the conduction-band bottom. No positive state was found to be stable in the gap.", "Counting from the valence-band top, the study from r²SCAN's energies, in the same gap, has (0/−1) at 1.18 eV.", "At a charge of −1, it has 2 N at 1.49 Å, where B had 2 N at 1.34 Å. At a charge of 0, with one unpaired electron and 52% of the atoms' spin on one N, it has 2 N at 1.48 Å, where B had 2 N at 1.34 Å.", "HSE06 often makes so wide a gap too narrow, by a few tenths of an eV or, in the widest, by over 2 eV, so levels may lie further from one edge or both than is given, and one just inside the true gap may be missed."], "on_the_method": {"known_error": "Only two deep acceptors' levels were checked, which were 0.06 and 0.13 eV deeper than measured."}}, "run_times": {"this_property": ["Our DFT code, r²SCAN single point (24 atoms, 48 k-points): 10 s on 4 vCPUs (Intel Xeon).", "Our DFT code, HSE06 single point with band energies (24 atoms, 24 k-points, bands at 3 k-points): 40 s on 16 vCPUs (AMD EPYC).", "Our DFT code, r²SCAN single point with band energies (24 atoms, 90 k-points, bands at 4 k-points): 18 s on 4 vCPUs (AMD EPYC).", "Our DFT code, r²SCAN DFPT Γ-point phonons, permittivity and Born charges with their ground state (24 atoms, 48 k-points, further k-points of its own for the field's response): 36 s on 16 vCPUs (AMD EPYC).", "pydefect, finite-size charge corrections, 9 runs: 2 to 3 s each on 4 vCPUs, summing to 23 s.", "Its runs, timed or not, include those on the perfect crystal, and the semilocal search for the defect's structures."]}}